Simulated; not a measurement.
{"formula": "Cs3KTh2Te6", "space_group": "C2/m", "property": "electric field gradients and quadrupole couplings", "method": {"name": "r²SCAN+rVV10", "program": "dft", "known_error": "In our tests on 74 crystals, 83 quadrupole couplings of various elements lay typically 10% from the measured ones, and within 25% four times in five, though small ones can be far off."}, "notes": ["The gradients are for atoms at rest. Vzz is the tensor's principal value of largest size. A coupling is the size of eQVzz/h, for the isotope's tabulated quadrupole moment Q (Stone, IAEA, INDC(NDS)-0833, 2021). A site's number counts its element's sites in the structure's order.", "Spin–orbit coupling is left out, which can move the gradients at and beside Th and Te. In our tests it moved some heavy elements' by next to nothing, and Bi's in Bi₂Se₃ by over half.", "We haven't compared a gradient at Th with measurement, so the known error doesn't cover it.", "The remaining notes are on the crystal's structure and ground state.", "The gap in r²SCAN+rVV10 is typically 20 to 30% too narrow, by our tests.", "With spin–orbit coupling a gap in r²SCAN+rVV10 is usually too narrow, so it needn't be nearer the real one than the gap without."], "caution": "Some of these results are doubtful; see the notes after them.", "values": {"sites": {"Cs1": {"Vzz_1e21_V_per_m2": 11.1, "asymmetry": 1.0, "isotope": "133Cs", "quadrupole_coupling_size_MHz": 0.918, "highest_NQR_line_MHz": 0.176}, "Cs2": {"Vzz_1e21_V_per_m2": -7.16, "asymmetry": 0.87, "isotope": "133Cs", "quadrupole_coupling_size_MHz": 0.594, "highest_NQR_line_MHz": 0.117}, "K": {"Vzz_1e21_V_per_m2": 1.58, "asymmetry": 0.47, "Vzz_axis": "at 82° to its shortest bond (to Te)", "isotope": "39K", "quadrupole_coupling_size_MHz": 2.3, "highest_NQR_line_MHz": 1.19}, "Th": {"Vzz_1e21_V_per_m2": -10.9, "asymmetry": 0.87, "isotope": "229Th", "quadrupole_coupling_size_MHz": 820, "highest_NQR_line_MHz": 221}, "Te1": {"Vzz_1e21_V_per_m2": -5.16, "asymmetry": 0.38}, "Te2": {"Vzz_1e21_V_per_m2": -2.81, "asymmetry": 0.63}, "Te3": {"Vzz_1e21_V_per_m2": 4.24, "asymmetry": 0.2}}}, "structure": {"cell": {"a": 22.329, "b": 4.695, "c": 10.486, "beta": 108.77}, "sites": [["Cs", "2a", 0, 0, 0], ["Cs", "4i", 0.3464, 0, 0.6713], ["K", "2c", 0, 0, 0.5], ["Th", "4i", 0.3344, 0, 0.171], ["Te", "4i", 0.1721, 0, 0.6334], ["Te", "4i", 0.1803, 0, 0.0484], ["Te", "4i", 0.4746, 0, 0.2481]], "relaxed_in": "r²SCAN+rVV10", "starting_structure": "a calculated one from the Alexandria database"}, "ground_state": {"method": "r²SCAN+rVV10", "program": "dft", "energy_above_hull_meV_per_atom": 13, "magnetic_order": "none"}, "notes_on_the_results": {"notes": ["Where the asymmetry is near 1, Vzz's sign and axis say little."]}, "run_times": {"this_property": ["r²SCAN+rVV10 single point with electric field gradients (12 atoms, 80 k-points): 20 s on 16 vCPUs (Intel Xeon)."]}}